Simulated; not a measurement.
{"formula": "Zr2RhB6", "space_group": "Pbam", "property": "optical response and colour of a metal", "method": {"name": "r²SCAN", "program": "dft", "known_error": "In our tests on 21 metals, its reflectance near 633 nm missed the measured one by 4 percentage points in the median, but by 19 to 28 in copper, TiN and AuAl₂, and in an earlier test by 38 in VN."}, "notes": ["The spectrum is that of independent particles, without local fields or spin–orbit coupling. The free electrons' damping isn't calculated, but taken as 0.1 eV. The transitions between bands are smeared by 0.1 eV, and their lifetimes, which would smooth peaks and dips, are left out.", "A reflectance is a flat surface's at normal incidence, and the colour is that of its mirror reflection in daylight. They and ε are means over polarisations. The film is free-standing and has that mean ε, and the sunlight is AM1.5G. The sphere is far smaller than the wavelength, and a value for a range is a mean over photon energy.", "The lowest plasmon is taken as the first energy at which ε₁ rises through zero with an ε₂ under 2, or under 5 if that zero is sharp. The strongest peak of energy loss can lie far higher. Over 8 eV ε₁ often grazes zero, so the plasmon can be many eV wide, and another zero could have counted. Its energy hasn't been tested against measurement."], "values": {"unscreened_plasma_energy_of_free_electrons_eV": 2.45, "least_unscreened_plasma_energy_over_polarisations_eV": 2.13, "polarisation_of_plasmon_and_onset": "along c", "lowest_plasmon_eV": 20.7, "interband_onset_eV": null, "reflectance_percent": {"450 nm": 48, "550 nm": 47, "633 nm": 49, "650 nm": 49}, "permittivity_at_633_nm": {"ε1": 3.5, "ε2": 17}, "interband_ε2": {"0.5 eV": 86, "0.75 eV": 51, "1 eV": 39, "1.25 eV": 28, "1.5 eV": 21, "2 eV": 17, "3 eV": 16, "5 eV": 9.2}, "colour_CIELAB": {"L*": 74, "a*": 2, "b*": 0, "C*": 2}, "sunlight_absorbed_by_an_opaque_piece_percent": 45, "daylight_through_a_10_nm_film_percent": 27, "width_of_hyperbolic_range_eV": 0.0, "absorption_of_a_small_sphere_in_water_um2_per_um3": {"400 to 700 nm": 13, "700 to 1350 nm": 5.8}, "mean_interband_ε2_from_800_to_2500_nm": 41}, "structure": {"cell": {"a": 9.018, "b": 11.285, "c": 3.456}, "sites": [["Zr", "4g", 0.0544, 0.1286, 0], ["Zr", "4g", 0.1768, 0.4117, 0], ["Rh", "4g", 0.1425, 0.6782, 0], ["B", "4h", 0.0211, 0.2889, 0.5], ["B", "4h", 0.0517, 0.5631, 0.5], ["B", "4h", 0.1052, 0.9715, 0.5], ["B", "4h", 0.1337, 0.8184, 0.5], ["B", "4h", 0.2014, 0.2396, 0.5], ["B", "4h", 0.2487, 0.0774, 0.5]], "relaxed_in": "r²SCAN", "starting_structure": "a calculated one from the Open Quantum Materials Database"}, "ground_state": {"method": "r²SCAN", "program": "dft", "energy_above_hull_meV_per_atom": 40, "magnetic_order": "none"}, "notes_on_the_results": {"notes": ["The free electrons' plasma energy is 2.45 eV (2.1 along a, 2.5 along b and 2.7 along c). The plasmon is given for light polarised along c, where the crystal conducts best. That polarisation's ε₁ first rises through zero at 1.56 eV, but with an ε₂ of 17 that is too damped to count as a plasmon. The lowest zero that is sharp, or has little loss, is the plasmon at 20.70 eV.", "For light polarised along c, the ε₂ of the transitions between bands is already over 1 at 0.3 eV, the lowest energy that is looked at, so no onset is given. A clear window, in which it stays under 1 just above the plasmon, is looked for only where the plasmon lies under 5 eV.", "At 633 nm, depending on the polarisation, it reflects 52% along a, 50% along b and 45% along c, a contrast of 6 points by the unrounded values.", "The absorption of a small sphere of it in water has no strong, clear peak between 0.5 and 5 eV, but rises to 43 μm² per μm³ by 5 eV. The sphere's plasmon needs ε₁ near −3.5 and a small ε₂.", "From 5.77 eV to 8 eV, the highest that is looked at, ε₁ is negative for one polarisation and positive for another, and that is the widest of several such stretches. But to count as hyperbolic it has to be larger in size than ε₂ in both, and no such range is 0.05 eV wide. Within that stretch it comes nearest at 7.80 eV, where ε is 0.25 + 9.1i along a, 1.1 + 7.5i along b and −0.77 + 7.6i along c."]}, "run_times": {"this_property": ["r²SCAN single point with independent-particle optics (36 atoms, 180 k-points, 90-point k-mesh for the optics, 300 bands, k·p interpolation between the k-points): 1.8 min on 16 vCPUs (Intel Xeon)."]}}